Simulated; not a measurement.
{"formula": "Li2ZrWN4", "space_group": "Pmn2_1", "property": "Bader charges", "method": {"name": "r²SCAN, with Bader's analysis of the density", "program": "our DFT code", "known_error": "In our tests on over 100 crystals, our DFT code's and VASP's mean charges of an element differed by 0.01 e in the median, and by about 0.3 e at most, in perchlorates, where our DFT code's match a calculation with all the electrons."}, "notes": ["Sites are numbered by element in the order of the structure's list, and are given only where an element's atoms differ by 0.05 e or more.", "A Bader charge is not an oxidation state: in a salt it's usually smaller, and in an alloy it also counts how the atoms share the space.", "Our own script averages the atoms' charges, and gives any maximum of the density on a bond between two like atoms of a non-metal or metalloid to those atoms.", "The values leave out spin–orbit coupling.", "The remaining notes are on the crystal's structure and ground state.", "The gap in r²SCAN is typically 20 to 30% too narrow, by our tests."], "structure": {"cell": {"a": 6.884, "b": 6.413, "c": 4.386}, "sites": [["Li", "4b", 0.2434, 0.1478, 0], ["Zr", "2a", 0, 0.6646, 0.0015], ["W", "2a", 0, 0.3174, 0.458], ["N", "2a", 0, 0.3345, 0.0351], ["N", "2a", 0, 0.6121, 0.5109], ["N", "4b", 0.2371, 0.1756, 0.5178]], "relaxed_in": "r²SCAN", "starting_structure": "a calculated one from the Alexandria database"}, "values": {"mean_charges_e": {"Li": 0.89, "Zr": 2.35, "W": 2.48, "N": -1.65}, "charges_of_unlike_sites_e": {"N1": -1.59, "N2": -1.65, "N3": -1.68}, "mean_basin_volumes_Å3": {"Li": 3.1, "Zr": 11.9, "W": 11.4, "N": 16.8}}, "ground_state": {"method": "r²SCAN", "program": "our DFT code", "energy_above_hull_meV_per_atom": 15, "magnetic_order": "none"}, "run_times": {"this_property": ["Our DFT code, r²SCAN single point with Bader charges (16 atoms, 192 k-points): 45 s on 4 vCPUs (Intel Xeon)."]}}